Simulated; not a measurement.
{"pair": "In–Os", "atomic_numbers": [49, 76], "series": ["Short-range repulsion between In and another atom", "Short-range repulsion between Os and another atom"], "about": "The energy of two neutral atoms as they're pushed together, over that of the separate atoms in the same method. It sets how an ion scatters and slows in plasma etching, sputtering and implantation. Each value is that of the lowest electronic state found with the nuclei at rest. A real collision can be too fast to stay in that state, and can eject electrons, and in a solid the neighbours change the last few eV.", "method": "All-electron calculations in PySCF, spin-unrestricted, with scalar relativity (spin-free X2C), Gaussian nuclei, density fitting and no spin–orbit coupling. The basis is Dyall's uncontracted all-electron triple-zeta one, to which we added even-tempered diffuse functions, and d and f functions in its gaps. It has no counterpoise correction. Of the functionals, r²SCAN is the main one, and only ωB97M-V has a term for dispersion.", "search": "At each distance r²SCAN searched the spins and the numbers of filled σ, π, δ and φ orbitals, in the like double-zeta basis, with real orbitals and the symmetry C2v. It moved one electron at a time, tried the neighbouring distances' configurations and orbitals, and tried opposite spins on the two atoms. The other methods ranked up to twelve of its configurations within 2 eV of its lowest, in that basis. Its own lowest few and each of theirs were then run in the triple-zeta basis, where each method gives its lowest. They all start from r²SCAN's orbitals, so they can miss a state that it puts higher or lacks, as where Hartree–Fock would part the two spins further, or slide into another of the same symmetry. No solution's stability was tested, so one may be a saddle point, and too high. For each free atom, up to eight within 2 eV were run in every method. A d-block atom was also run from every high-spin filling of its s and d orbitals, and of their hybrids. Under about 100 eV, Hartree–Fock then made a like search of its own for the pair, and gives the lower of its two results. MP2 and CCSD(T) weren't run on that search's states.", "correlated_methods": "CCSD(T) is unrestricted MP2 in the triple-zeta basis, plus the difference between CCSD(T) and MP2 in the double-zeta one, without its highest empty orbitals. For the pair it's the lowest over the configurations that are lowest in r²SCAN, ωB97M-V or MP2. A run with an amplitude over 0.6 has broken down, and isn't counted, for the pair or for an atom. CCSD(T) also needs the same Hartree–Fock determinant in both bases. So under 100 eV it isn't given where a jump in the difference between their MP2 correlation energies suggests otherwise, as at about 0.2% of points. MP2 and CCSD(T) correlate the outer 21 of the 125 electrons, and are given only at distances where a gap still lies between those and the rest. In MP2 tests of four heavy pairs that freeze shallow shells, that raised the repulsion by up to 4% at 20 to 110 eV, and by up to 16% at a few eV.", "formulas": "ZBL, Kr–C and Molière aren't calculations of this pair. They're the general screened Coulomb formulas that simulators of sputtering and implantation use, with the last two on Firsov's screening length, as in SDTrimSP's manual (Mutzke et al., report IPP 2019-02).", "numerical_checks": "A sample of 89 pairs was searched again, about twice as widely. Atoms with open d shells are the hardest to search, and there is one such atom in 39 of those pairs, and two in 14. Of the sample's 1845 distances, the second search was over 0.05 eV lower at 5 (at worst by 0.08 eV, for Mg–La at 2.2 Å, or 4% of its energy of 2.11 eV), and the first at 4 (at worst by 0.12 eV, for Br–Zr at 2 Å, or 7.1% of its energy of -1.67 eV). At 24 test geometries of 12 pairs, a much finer grid, exact integrals on the same density, and dropping fewer nearly dependent functions each moved r²SCAN's repulsion by at most 0.004 eV, and at most 0.7%.", "lab_check": "This sort of pair hasn't been checked against measurements, which we have only for pairs of noble gases. Pairs of noble gases missed our check against 26 curves of 14 pairs, which were fitted to the scattering of fast beams between 1954 and 1974, and mostly come from one review (Leonas, Sov. Phys. Usp. 15, 266 (1973)). At the middles of those curves, from 0.4 to 78 eV, r²SCAN's closest approach is off by a mean 5.4% (the mark was 5%, the signed mean is +3.7% and the worst 13%), CCSD(T)'s by 5.4% and the ZBL formula's by 9.7%. In its changes between pairs, of a mean 0.61 Å, r²SCAN is off by 21% (the mark was a third), with the right sign in 219 of the 222 over 0.1 Å.", "doubts": ["All the methods lack spin–orbit coupling, which is strong in Os. In rough tests of six pairs with W, Pt, Pb or Bi (smeared r²SCAN without spin, in the double-zeta basis), it raised the repulsion by 8 to 48% at 2 to 5 eV, and moved it by up to 5% near 35 eV, and by at most 0.6% over 200 eV. So the last few eV are probably too low, and the free atom's spin needn't be the real one's.", "Some of these results are doubtful; see the notes after them."], "free_atoms_in_r²SCAN": {"In": {"spin": 1, "highest_filled_level_eV": -3.06}, "Os": {"spin": 4, "highest_filled_level_eV": -5.02}}, "energies_eV": [{"distance_Å": 0.4, "r²SCAN": 8211.4, "LDA": 8190.0, "PBE0": 8206.2, "ωB97M-V": 8211.0, "Hartree–Fock": 8220.8, "ZBL": 9012.5, "Kr–C": 7870.5, "Molière": 9524.5}, {"distance_Å": 0.45, "r²SCAN": 5682.4, "LDA": 5666.3, "PBE0": 5679.0, "ωB97M-V": 5683.0, "Hartree–Fock": 5689.9, "ZBL": 6350.5, "Kr–C": 5476.6, "Molière": 6886.2}, {"distance_Å": 0.5, "r²SCAN": 4055.8, "LDA": 4042.4, "PBE0": 4053.3, "ωB97M-V": 4056.6, "Hartree–Fock": 4062.4, "ZBL": 4577.7, "Kr–C": 3897.5, "Molière": 5053.8}, {"distance_Å": 0.6, "r²SCAN": 2218.2, "LDA": 2207.7, "PBE0": 2216.6, "ωB97M-V": 2219.1, "Hartree–Fock": 2225.3, "ZBL": 2507.4, "Kr–C": 2081.7, "Molière": 2810.5}, {"distance_Å": 0.7, "r²SCAN": 1270.5, "LDA": 1262.2, "PBE0": 1269.5, "ωB97M-V": 1271.5, "Hartree–Fock": 1277.7, "ZBL": 1448.0, "Kr–C": 1172.5, "Molière": 1610.6}, {"distance_Å": 0.8, "r²SCAN": 744.3, "LDA": 738.0, "PBE0": 743.7, "ωB97M-V": 745.3, "Hartree–Fock": 750.3, "ZBL": 869.9, "Kr–C": 685.7, "Molière": 942.8}, {"distance_Å": 0.9, "r²SCAN": 451.3, "LDA": 446.2, "PBE0": 450.9, "ωB97M-V": 452.1, "Hartree–Fock": 456.2, "MP2": 454.4, "CCSD(T)": 455.0, "ZBL": 539.5, "Kr–C": 412.0, "Molière": 560.7}, {"distance_Å": 1.0, "r²SCAN": 283.5, "LDA": 279.1, "PBE0": 283.2, "ωB97M-V": 284.2, "Hartree–Fock": 288.3, "MP2": 286.0, "CCSD(T)": 286.6, "ZBL": 343.6, "Kr–C": 252.4, "Molière": 337.6}, {"distance_Å": 1.1, "r²SCAN": 182.2, "LDA": 178.2, "PBE0": 182.1, "ωB97M-V": 182.9, "Hartree–Fock": 187.5, "MP2": 184.0, "CCSD(T)": 184.8, "ZBL": 224.0, "Kr–C": 156.9, "Molière": 205.4}, {"distance_Å": 1.2, "r²SCAN": 118.2, "LDA": 114.5, "PBE0": 118.2, "ωB97M-V": 118.9, "Hartree–Fock": 123.7, "MP2": 119.7, "CCSD(T)": 120.3, "ZBL": 149.2, "Kr–C": 98.66, "Molière": 126.0}, {"distance_Å": 1.3, "r²SCAN": 76.88, "LDA": 73.6, "PBE0": 77.05, "ωB97M-V": 77.68, "Hartree–Fock": 82.49, "MP2": 77.96, "CCSD(T)": 78.63, "ZBL": 101.3, "Kr–C": 62.58, "Molière": 77.81}, {"distance_Å": 1.4, "r²SCAN": 50.13, "LDA": 47.2, "PBE0": 50.37, "ωB97M-V": 50.94, "Hartree–Fock": 55.65, "MP2": 50.61, "CCSD(T)": 51.49, "ZBL": 69.96, "Kr–C": 39.97, "Molière": 48.34}, {"distance_Å": 1.5, "r²SCAN": 32.74, "LDA": 30.09, "PBE0": 33.02, "ωB97M-V": 33.52, "Hartree–Fock": 37.97, "MP2": 32.88, "CCSD(T)": 33.77, "ZBL": 49.09, "Kr–C": 25.68, "Molière": 30.19}, {"distance_Å": 1.6, "r²SCAN": 20.9, "LDA": 18.77, "PBE0": 21.37, "ωB97M-V": 21.9, "Hartree–Fock": 25.27, "MP2": 21.08, "CCSD(T)": 21.91, "ZBL": 34.93, "Kr–C": 16.58, "Molière": 18.94}, {"distance_Å": 1.8, "r²SCAN": 7.378, "LDA": 5.915, "PBE0": 7.806, "ωB97M-V": 8.373, "Hartree–Fock": 11.13, "MP2": 7.849, "CCSD(T)": 8.307, "ZBL": 18.33, "Kr–C": 6.994, "Molière": 7.537}, {"distance_Å": 2.0, "r²SCAN": 1.427, "LDA": -0.067, "PBE0": 1.714, "ωB97M-V": 2.081, "Hartree–Fock": 4.723, "MP2": 1.712, "CCSD(T)": 2.049, "ZBL": 9.995, "Kr–C": 2.988, "Molière": 3.037}, {"distance_Å": 2.2, "r²SCAN": -1.249, "LDA": -2.367, "PBE0": -0.925, "ωB97M-V": -0.515, "Hartree–Fock": 1.484, "MP2": -0.59, "CCSD(T)": -0.679, "ZBL": 5.609, "Kr–C": 1.29, "Molière": 1.236}, {"distance_Å": 2.4, "r²SCAN": -2.361, "LDA": -3.181, "PBE0": -2.047, "ωB97M-V": -1.608, "Hartree–Fock": 0.104, "MP2": -1.63, "CCSD(T)": -1.815, "ZBL": 3.215, "Kr–C": 0.562, "Molière": 0.507}], "closest_approach": {"about": "The turning point of a head-on collision with that energy in the centre-of-mass frame, by interpolating each method's energies.", "values": [{"energy_eV": 1, "distance_Å": {"r²SCAN": 2.023, "LDA": 1.947, "PBE0": 2.04, "ωB97M-V": 2.064, "Hartree–Fock": 2.244, "MP2": 2.045, "CCSD(T)": 2.059, "ZBL": 2.838, "Kr–C": 2.261, "Molière": 2.247}, "formulas'_errors_in_%_of_r²SCAN's_distance": {"ZBL": 40.3, "Kr–C": 11.8, "Molière": 11.1}, "of_the_methods_but_Hartree–Fock": {"spread_in_%_of_r²SCAN's_distance": 5.8, "against_ZBL": "all stop the atoms closer together"}}, {"energy_eV": 3, "distance_Å": {"r²SCAN": 1.929, "LDA": 1.877, "PBE0": 1.941, "ωB97M-V": 1.957, "Hartree–Fock": 2.09, "MP2": 1.939, "CCSD(T)": 1.956, "ZBL": 2.425, "Kr–C": 1.999, "Molière": 2.003}, "formulas'_errors_in_%_of_r²SCAN's_distance": {"ZBL": 25.7, "Kr–C": 3.6, "Molière": 3.8}, "of_the_methods_but_Hartree–Fock": {"spread_in_%_of_r²SCAN's_distance": 4.2, "against_ZBL": "all stop the atoms closer together"}}, {"energy_eV": 10, "distance_Å": {"r²SCAN": 1.746, "LDA": 1.718, "PBE0": 1.755, "ωB97M-V": 1.766, "Hartree–Fock": 1.826, "MP2": 1.755, "CCSD(T)": 1.765, "ZBL": 2.0, "Kr–C": 1.717, "Molière": 1.738}, "formulas'_errors_in_%_of_r²SCAN's_distance": {"ZBL": 14.5, "Kr–C": -1.7, "Molière": -0.4}, "of_the_methods_but_Hartree–Fock": {"spread_in_%_of_r²SCAN's_distance": 2.7, "against_ZBL": "all stop the atoms closer together"}}, {"energy_eV": 30, "distance_Å": {"r²SCAN": 1.52, "LDA": 1.501, "PBE0": 1.522, "ωB97M-V": 1.526, "Hartree–Fock": 1.558, "MP2": 1.521, "CCSD(T)": 1.528, "ZBL": 1.646, "Kr–C": 1.465, "Molière": 1.501}, "formulas'_errors_in_%_of_r²SCAN's_distance": {"ZBL": 8.3, "Kr–C": -3.6, "Molière": -1.2}, "of_the_methods_but_Hartree–Fock": {"spread_in_%_of_r²SCAN's_distance": 1.8, "against_ZBL": "all stop the atoms closer together"}}, {"energy_eV": 100, "distance_Å": {"r²SCAN": 1.239, "LDA": 1.231, "PBE0": 1.239, "ωB97M-V": 1.241, "Hartree–Fock": 1.252, "MP2": 1.242, "CCSD(T)": 1.243, "ZBL": 1.303, "Kr–C": 1.197, "Molière": 1.248}, "formulas'_errors_in_%_of_r²SCAN's_distance": {"ZBL": 5.2, "Kr–C": -3.4, "Molière": 0.7}, "of_the_methods_but_Hartree–Fock": {"spread_in_%_of_r²SCAN's_distance": 1.0, "against_ZBL": "all stop the atoms closer together"}}, {"energy_eV": 300, "distance_Å": {"r²SCAN": 0.988, "LDA": 0.984, "PBE0": 0.987, "ωB97M-V": 0.988, "Hartree–Fock": 0.991, "MP2": 0.989, "CCSD(T)": 0.99, "ZBL": 1.031, "Kr–C": 0.964, "Molière": 1.024}, "formulas'_errors_in_%_of_r²SCAN's_distance": {"ZBL": 4.4, "Kr–C": -2.3, "Molière": 3.7}, "of_the_methods_but_Hartree–Fock": {"spread_in_%_of_r²SCAN's_distance": 0.6, "against_ZBL": "all stop the atoms closer together"}}, {"energy_eV": 1000, "distance_Å": {"r²SCAN": 0.744, "LDA": 0.743, "PBE0": 0.744, "ωB97M-V": 0.744, "Hartree–Fock": 0.745, "ZBL": 0.772, "Kr–C": 0.729, "Molière": 0.789}, "formulas'_errors_in_%_of_r²SCAN's_distance": {"ZBL": 3.7, "Kr–C": -2.0, "Molière": 6.0}, "of_the_methods_but_Hartree–Fock": {"spread_in_%_of_r²SCAN's_distance": 0.2, "against_ZBL": "all stop the atoms closer together"}}, {"energy_eV": 3000, "distance_Å": {"r²SCAN": 0.548, "LDA": 0.548, "PBE0": 0.548, "ωB97M-V": 0.549, "Hartree–Fock": 0.549, "ZBL": 0.569, "Kr–C": 0.541, "Molière": 0.589}, "formulas'_errors_in_%_of_r²SCAN's_distance": {"ZBL": 3.8, "Kr–C": -1.5, "Molière": 7.3}, "of_the_methods_but_Hartree–Fock": {"spread_in_%_of_r²SCAN's_distance": 0.1, "against_ZBL": "all stop the atoms closer together"}}]}, "momentum_transfer_cross_section": {"about": "The classical scattering integral of 1 − cos θ over the impact area, at that energy in the centre-of-mass frame, by our own quadrature. A calculated curve counts only where it's positive, so the pair's attraction is left out. The nuclear stopping is the energy that the moving atom loses to one at rest, integrated over the impact area, and so is that area times half its loss in a head-on collision. It's for the elements' mean masses, and leaves out electronic stopping.", "values": [{"energy_eV": 100, "area_Å²": {"r²SCAN": 5.51, "LDA": 5.43, "PBE0": 5.52, "ωB97M-V": 5.53, "Hartree–Fock": 5.66, "MP2": 5.53, "CCSD(T)": 5.56, "ZBL": 6.12, "Kr–C": 5.08, "Molière": 5.45}, "formulas'_errors_in_%_of_r²SCAN's_area": {"ZBL": 11.0, "Kr–C": -8.0, "Molière": -1.2}, "nuclear_stopping": {"In on Os": {"energy_in_the_laboratory_eV": 160, "eV_Å²": {"r²SCAN": 415.0, "ZBL": 461.0}}, "Os on In": {"energy_in_the_laboratory_eV": 266, "eV_Å²": {"r²SCAN": 688.0, "ZBL": 763.0}}}}, {"energy_eV": 300, "area_Å²": {"r²SCAN": 3.59, "LDA": 3.56, "PBE0": 3.59, "ωB97M-V": 3.59, "Hartree–Fock": 3.62, "MP2": 3.61, "CCSD(T)": 3.61, "ZBL": 3.9, "Kr–C": 3.38, "Molière": 3.75}, "formulas'_errors_in_%_of_r²SCAN's_area": {"ZBL": 8.4, "Kr–C": -6.0, "Molière": 4.4}, "nuclear_stopping": {"In on Os": {"energy_in_the_laboratory_eV": 481, "eV_Å²": {"r²SCAN": 811.0, "ZBL": 880.0}}, "Os on In": {"energy_in_the_laboratory_eV": 797, "eV_Å²": {"r²SCAN": 1340.0, "ZBL": 1460.0}}}}, {"energy_eV": 1000, "area_Å²": {"r²SCAN": 2.08, "LDA": 2.07, "PBE0": 2.08, "ωB97M-V": 2.08, "Hartree–Fock": 2.08, "ZBL": 2.24, "Kr–C": 2.0, "Molière": 2.31}, "formulas'_errors_in_%_of_r²SCAN's_area": {"ZBL": 7.9, "Kr–C": -4.0, "Molière": 11.0}, "nuclear_stopping": {"In on Os": {"energy_in_the_laboratory_eV": 1604, "eV_Å²": {"r²SCAN": 1570.0, "ZBL": 1690.0}}, "Os on In": {"energy_in_the_laboratory_eV": 2657, "eV_Å²": {"r²SCAN": 2590.0, "ZBL": 2800.0}}}}, {"energy_eV": 3000, "area_Å²": {"r²SCAN": 1.18, "LDA": 1.18, "PBE0": 1.18, "ωB97M-V": 1.18, "Hartree–Fock": 1.18, "ZBL": 1.26, "Kr–C": 1.14, "Molière": 1.35}, "formulas'_errors_in_%_of_r²SCAN's_area": {"ZBL": 7.2, "Kr–C": -3.6, "Molière": 14.3}, "nuclear_stopping": {"In on Os": {"energy_in_the_laboratory_eV": 4811, "eV_Å²": {"r²SCAN": 2660.0, "ZBL": 2850.0}}, "Os on In": {"energy_in_the_laboratory_eV": 7970, "eV_Å²": {"r²SCAN": 4410.0, "ZBL": 4730.0}}}}]}, "electronic_states": {"about": "In r²SCAN. The screening is the energy as a share of the bare nuclei's repulsion. The spin is the excess of electrons with one spin over those with the other, or 2S. Where S² is well over S(S + 1), the determinant mixes several spin states, and its spin needn't be the true ground state's. Other methods' spins are given where their lowest configuration's differs. A dipole is positive if the second atom's end is. The next configuration's energy is over the lowest's, and is given only where one that was run lies within 1 eV. It has to differ in its numbers of σ, π, δ or φ electrons, or of doubly filled orbitals.", "values": [{"distance_Å": 0.4, "screening": 0.0613, "electrons": "44 σ, 50 π, 24 δ, 7 φ", "spin": 3, "S²": 3.76, "highest_filled_level_eV": -4.79, "dipole_D": 0.71, "next_configuration_eV": 0.21, "starts_tried": 21}, {"distance_Å": 0.45, "screening": 0.0477, "electrons": "43 σ, 52 π, 24 δ, 6 φ", "S²": 1.76, "highest_filled_level_eV": -4.94, "dipole_D": 2.06, "next_configuration_eV": 0.46, "starts_tried": 16}, {"distance_Å": 0.5, "screening": 0.0378, "electrons": "44 σ, 52 π, 24 δ, 5 φ", "spin": 3, "S²": 3.76, "highest_filled_level_eV": -4.72, "dipole_D": 1.6, "starts_tried": 16}, {"distance_Å": 0.6, "screening": 0.0248, "electrons": "45 σ, 52 π, 24 δ, 4 φ", "S²": 0.75, "highest_filled_level_eV": -6.06, "dipole_D": 2.43, "starts_tried": 8}, {"distance_Å": 0.7, "screening": 0.0166, "electrons": "45 σ, 52 π, 24 δ, 4 φ", "S²": 0.75, "highest_filled_level_eV": -5.97, "dipole_D": 2.03, "starts_tried": 6}, {"distance_Å": 0.8, "screening": 0.0111, "electrons": "45 σ, 52 π, 24 δ, 4 φ", "S²": 0.75, "highest_filled_level_eV": -6.0, "dipole_D": 1.97, "starts_tried": 6}, {"distance_Å": 0.9, "screening": 0.00757, "electrons": "45 σ, 52 π, 24 δ, 4 φ", "S²": 0.75, "highest_filled_level_eV": -6.14, "dipole_D": 2.5, "starts_tried": 9}, {"screening": 0.00529, "electrons": "45 σ, 52 π, 24 δ, 4 φ", "S²": 0.76, "highest_filled_level_eV": -5.83, "dipole_D": 3.07, "next_configuration_eV": 0.62, "starts_tried": 13}, {"distance_Å": 1.1, "screening": 0.00374, "electrons": "45 σ, 52 π, 24 δ, 4 φ", "S²": 0.82, "highest_filled_level_eV": -5.64, "dipole_D": 2.83, "next_configuration_eV": 0.68, "starts_tried": 13}, {"distance_Å": 1.2, "screening": 0.00264, "electrons": "45 σ, 52 π, 24 δ, 4 φ", "S²": 0.83, "highest_filled_level_eV": -5.37, "dipole_D": 2.18, "next_configuration_eV": 0.93, "starts_tried": 14}, {"distance_Å": 1.3, "screening": 0.00186, "electrons": "45 σ, 52 π, 24 δ, 4 φ", "S²": 0.79, "highest_filled_level_eV": -5.12, "dipole_D": 1.61, "starts_tried": 14}, {"distance_Å": 1.4, "screening": 0.00131, "electrons": "45 σ, 52 π, 24 δ, 4 φ", "S²": 0.77, "highest_filled_level_eV": -4.99, "dipole_D": 1.12, "next_configuration_eV": 0.94, "starts_tried": 14}, {"distance_Å": 1.5, "screening": 0.000916, "electrons": "45 σ, 52 π, 24 δ, 4 φ", "S²": 0.76, "highest_filled_level_eV": -4.37, "dipole_D": 0.65, "spin_in_other_methods": {"Hartree–Fock": 3}, "next_configuration_eV": 0.14, "starts_tried": 17}, {"distance_Å": 1.6, "screening": 0.000624, "electrons": "46 σ, 52 π, 23 δ, 4 φ", "S²": 1.08, "highest_filled_level_eV": -4.52, "dipole_D": -0.25, "spin_in_other_methods": {"Hartree–Fock": 3}, "next_configuration_eV": 0.22, "starts_tried": 20}, {"distance_Å": 1.8, "screening": 0.000248, "electrons": "46 σ, 52 π, 23 δ, 4 φ", "spin": 3, "S²": 3.79, "highest_filled_level_eV": -4.38, "dipole_D": -0.09, "next_configuration_eV": 0.43, "starts_tried": 21}, {"distance_Å": 2.0, "screening": 5.32e-05, "electrons": "46 σ, 52 π, 23 δ, 4 φ", "spin": 3, "S²": 3.8, "highest_filled_level_eV": -3.9, "dipole_D": -0.25, "next_configuration_eV": 0.13, "starts_tried": 20}, {"distance_Å": 2.2, "screening": -5.12e-05, "electrons": "47 σ, 52 π, 22 δ, 4 φ", "spin": 3, "S²": 3.78, "highest_filled_level_eV": -4.51, "dipole_D": 0.19, "next_configuration_eV": 0.33, "starts_tried": 16}, {"distance_Å": 2.4, "screening": -0.000106, "electrons": "47 σ, 52 π, 22 δ, 4 φ", "spin": 3, "S²": 3.8, "highest_filled_level_eV": -4.63, "dipole_D": 0.08, "next_configuration_eV": 0.43, "starts_tried": 16}]}, "convergence_with_the_basis": [{"distance_Å": 0.6, "r²SCAN_eV": {"double_zeta": 2244.5, "triple_zeta": 2218.2, "quadruple_zeta": 2210.5}, "triple_over_quadruple_in_%": 0.3}, {"distance_Å": 1.0, "r²SCAN_eV": {"double_zeta": 289.6, "triple_zeta": 283.5, "quadruple_zeta": 281.5}, "triple_over_quadruple_in_%": 0.7}, {"distance_Å": 1.5, "r²SCAN_eV": {"double_zeta": 33.53, "triple_zeta": 32.74, "quadruple_zeta": 32.53}, "triple_over_quadruple_in_%": 0.6}, {"distance_Å": 2.0, "r²SCAN_eV": {"double_zeta": 1.494, "triple_zeta": 1.427, "quadruple_zeta": 1.393}, "triple_over_quadruple_in_%": 2.4}], "against_VASP": {"about": "How close VASP's PAW files can come. These are other runs than those above: r²SCAN without spin and with Fermi smearing of 0.3 eV, for the pair and its atoms, so that both codes treat spin and occupations alike. The values are free energies. VASP had its PBE-made files, a cubic box of 11 Å and the stated cutoff. Its error is against PySCF with all electrons, and includes those of its frozen cores, its overlapping spheres, its cutoff and its box, and that of PySCF's basis. The box's reached 3.5% in tests with Cs, at 3 eV. VASP's error is given as a percentage only where the all-electron repulsion is over 3 eV. A null is a run that didn't converge or finish, as VASP's may not where its spheres overlap far.", "values": [{"distance_Å": 1.1, "all_electrons_eV": 180.6, "VASP_eV": {"In and Os at 400 eV": 34.64, "In_d and Os_pv at 400 eV": 112.2, "In_sv_GW and Os_sv_GW at 900 eV": 207.1}, "error_in_%": {"In and Os at 400 eV": -80.8, "In_d and Os_pv at 400 eV": -37.9, "In_sv_GW and Os_sv_GW at 900 eV": 14.7}}, {"distance_Å": 1.2, "all_electrons_eV": 116.6, "VASP_eV": {"In and Os at 400 eV": 26.15, "In_d and Os_pv at 400 eV": 76.81, "In_sv_GW and Os_sv_GW at 900 eV": 129.1}, "error_in_%": {"In and Os at 400 eV": -77.6, "In_d and Os_pv at 400 eV": -34.1, "In_sv_GW and Os_sv_GW at 900 eV": 10.7}}, {"distance_Å": 1.3, "all_electrons_eV": 75.34, "VASP_eV": {"In and Os at 400 eV": 19.73, "In_d and Os_pv at 400 eV": 53.45, "In_sv_GW and Os_sv_GW at 900 eV": 80.75}, "error_in_%": {"In and Os at 400 eV": -73.8, "In_d and Os_pv at 400 eV": -29.1, "In_sv_GW and Os_sv_GW at 900 eV": 7.2}}, {"distance_Å": 1.4, "all_electrons_eV": 48.56, "VASP_eV": {"In and Os at 400 eV": 14.67, "In_d and Os_pv at 400 eV": 37.16, "In_sv_GW and Os_sv_GW at 900 eV": 50.79}, "error_in_%": {"In and Os at 400 eV": -69.8, "In_d and Os_pv at 400 eV": -23.5, "In_sv_GW and Os_sv_GW at 900 eV": 4.6}}, {"distance_Å": 1.5, "all_electrons_eV": 31.04, "VASP_eV": {"In and Os at 400 eV": 10.63, "In_d and Os_pv at 400 eV": 25.49, "In_sv_GW and Os_sv_GW at 900 eV": 31.98}, "error_in_%": {"In and Os at 400 eV": -65.7, "In_d and Os_pv at 400 eV": -17.9, "In_sv_GW and Os_sv_GW at 900 eV": 3.0}}, {"distance_Å": 1.6, "all_electrons_eV": 19.41, "VASP_eV": {"In and Os at 400 eV": 7.358, "In_d and Os_pv at 400 eV": 16.98, "In_sv_GW and Os_sv_GW at 900 eV": 19.88}, "error_in_%": {"In and Os at 400 eV": -62.1, "In_d and Os_pv at 400 eV": -12.5, "In_sv_GW and Os_sv_GW at 900 eV": 2.4}}, {"distance_Å": 1.8, "all_electrons_eV": 6.319, "VASP_eV": {"In and Os at 400 eV": 2.489, "In_d and Os_pv at 400 eV": 6.056, "In_sv_GW and Os_sv_GW at 900 eV": 6.442}, "error_in_%": {"In and Os at 400 eV": -60.6, "In_d and Os_pv at 400 eV": -4.2, "In_sv_GW and Os_sv_GW at 900 eV": 1.9}}, {"distance_Å": 2.0, "all_electrons_eV": 0.449, "VASP_eV": {"In and Os at 400 eV": -0.582, "In_d and Os_pv at 400 eV": 0.472, "In_sv_GW and Os_sv_GW at 900 eV": 0.454}}, {"distance_Å": 2.2, "all_electrons_eV": -1.97, "VASP_eV": {"In and Os at 400 eV": -2.214, "In_d and Os_pv at 400 eV": -1.947, "In_sv_GW and Os_sv_GW at 900 eV": -1.982}}, {"distance_Å": 2.4, "all_electrons_eV": -2.803, "VASP_eV": {"In and Os at 400 eV": -2.859, "In_d and Os_pv at 400 eV": -2.791, "In_sv_GW and Os_sv_GW at 900 eV": -2.809}}]}, "notes_on_the_results": {"doubts": ["At 1.5, 2 Å a coupled-cluster amplitude is over 0.25, so one determinant describes the pair poorly, and MP2 and CCSD(T) are less sure there."]}, "run_times": ["a free atom's levels in PySCF, in r²SCAN and then Hartree–Fock, to choose its frozen core, 2 runs (1 atoms): 3 to 20 s each on 16 vCPUs (AMD EPYC).", "all-electron runs of a free atom in PySCF: a search of its configurations in r²SCAN, and then LDA, PBE0, ωB97M-V, Hartree–Fock, MP2 and CCSD(T), 2 runs (1 atoms): 30 to 340 s each on 16 vCPUs (AMD EPYC, Intel Xeon).", "all-electron runs of the pair at each distance in PySCF: a search of its configurations in r²SCAN, and then LDA, PBE0, ωB97M-V, Hartree–Fock, MP2 and CCSD(T) (2 atoms): 10,074 s on 32 vCPUs (AMD EPYC).", "a search of the pair's configurations, in all-electron Hartree–Fock in PySCF (2 atoms): 6,357 s on 32 vCPUs (AMD EPYC).", "all-electron runs of a free atom in PySCF, from each high-spin filling of its s and d orbitals: r²SCAN, LDA, PBE0, ωB97M-V, Hartree–Fock, MP2 and CCSD(T) (1 atoms): 631 s on 16 vCPUs (AMD EPYC).", "all-electron r²SCAN single points without spin in PySCF, of the pair and its atoms (2 atoms): 455 s on 16 vCPUs (AMD EPYC)."]}